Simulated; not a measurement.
{"formula": "BaCo(CO3)F2", "space_group": "P6_3", "property": "magnetic ground state among collinear orders", "method": {"name": "r²SCAN+U (U = 2.3 eV on Co)", "program": "dft", "known_error": "On oxides and halides with a U in our tests, it told rightly whether a magnet has a net moment or is an antiferromagnet in 158 of 184, missed measured ordered moments by 0.3 μB on average, and gave an order to 10 of 11 that really have none. Its competing phases and elements may have used one too. Put on one zero, their energies agreed within 0.13 meV per atom in nine of ten, but about one magnetic run in fifty ended in another state."}, "notes": ["The moments are spins alone, and a site's is that within a sphere whose radius is about 0.4 of its atom's shortest bond.", "A label such as F1 counts that element's sites, in the structure's order.", "In our tests on oxides, the gap in r²SCAN with a U missed measured ones by 0.5 eV on average, and was about as often too wide as too narrow.", "The nearest spins form triangles, whose three spins can't all be opposed. So a non-collinear order, which this search leaves out, may be lower.", "With a U, an order of the d orbitals can distort a crystal far more than it really does."], "caution": "Some of these results are doubtful; see the notes after them.", "structure": {"cell": {"a": 4.866, "c": 9.827}, "sites": [["Ba", "2a", 0, 0, 0], ["Co", "2b", "1/3", "2/3", 0.248], ["C", "2b", "1/3", "2/3", 0.7585], ["O", "6c", 0.1082, 0.3768, 0.7583], ["F", "2b", "1/3", "2/3", 0.0482], ["F", "2b", "1/3", "2/3", 0.4575]], "relaxed_in": "r²SCAN+U (U = 2.3 eV on Co)", "starting_structure": "a calculated one from the Open Quantum Materials Database"}, "values": {"magnetic_order": "antiferromagnetic", "kind_of_order_is_decided_in_this_method": true, "net_moment_μB_per_formula_unit": 0.0, "site_moments_μB": {"Co": [2.56, -2.56], "F1": [0.04, -0.04]}, "list_of_orders": [{"order": "the ground state's order (spins opposed in 2/3 of the Co–Co pairs at 4.87 Å and 1/3 at 5.66 Å)", "energy_meV_per_magnetic_atom": -3.5}, {"order": "spins opposed in 2/3 of the Co–Co pairs at 4.87 Å and half at 5.66 Å", "energy_meV_per_magnetic_atom": -3.5}, {"order": "spins opposed in 2/3 of the Co–Co pairs at 4.87 Å and 2/3 at 5.66 Å", "energy_meV_per_magnetic_atom": -3.5}, {"order": "parallel spins", "energy_meV_per_magnetic_atom": 0}]}, "ground_state": {"method": "r²SCAN+U", "program": "dft", "energy_above_hull_meV_per_atom": 11}, "notes_on_the_results": {"notes": ["By their coarse meshes of k-points, the list's energies can be several meV off.", "The crystal's relaxation began in space group P6_3/m with 16 atoms in the primitive cell, and didn't keep that symmetry.", "Spins are opposed in 2/3 of the Co–Co pairs at 4.87 Å and in 1/3 at 5.66 Å. The spins form (1 −1 0) layers 1.4 to 2.8 Å apart, two up and two down.", "This is the lowest state found from seven collinear starts. The list's distances and energies, per Co, are from rougher runs with fewer k-points, on the structure relaxed from parallel spins. With the two compared states relaxed and with the full k-points, this state lies 3.6 meV per Co below parallel spins. The list leaves out further states, from 0.0 up.", "The electrons with a U may settle in several states, and this is the lowest that a search found in this cell. The orbitals with a U have less symmetry than the starting structure, and the atoms were free to follow. A run that starts from free atoms' orbitals, with high parallel spins, ends instead in another insulating state. That lies 21 meV per atom above the lowest state that a search of the orbitals finds, with both on a starting guess that a learned potential had relaxed and DFT hadn't."]}}